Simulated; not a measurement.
{"formula": "SrFe2IrO6(O2)", "space_group": "P-1", "property": "altermagnetism and spin splitting", "method": {"name": "r²SCAN+U (U = 2.5 eV on Fe)", "program": "dft", "known_error": "Its classing of a given order agreed with a second analysis for all 137 antiferromagnets in our tests, so it is as sure as the calculated order and structure."}, "notes": ["The values leave out spin–orbit coupling.", "The remaining notes are on the crystal's structure and ground state.", "The ground state's two gaps alone don't show whether spin–orbit coupling has inverted the bands.", "The magnetic orders were compared without spin–orbit coupling, which is strong on Ir, and can change which is lowest.", "r²SCAN+U can choose the wrong magnetic order, or give one to a crystal that really has none."], "caution": "The crystal's structure or ground state is in some doubt; see the notes after the results.", "values": {"is_altermagnet": false, "largest_spin_moment_within_a_sphere_μB": 3.77}, "structure": {"cell": {"a": 4.549, "b": 4.581, "c": 7.093, "alpha": 90.93, "beta": 89.72, "gamma": 91.47}, "sites": [["Sr", "1a", 0, 0, 0], ["Fe", "2i", 0.4819, 0.5149, 0.3008], ["Ir", "1b", 0, 0, 0.5], ["O", "2i", 0.2168, 0.1837, 0.2993], ["O", "2i", 0.1991, 0.2056, 0.7031], ["O", "2i", 0.2846, 0.7001, 0.5069], ["O", "2i", 0.3792, 0.591, 0.0335]], "relaxed_in": "r²SCAN+U (U = 2.5 eV on Fe)", "starting_structure": "a calculated one from the Alexandria database"}, "ground_state": {"method": "r²SCAN+U", "program": "dft", "energy_above_hull_meV_per_atom": 142, "magnetic_order": "antiferromagnetic"}, "notes_on_the_results": {"notes": ["In the calculated order, spins are parallel out to 2.84 Å, and opposed in all of the Fe–Ir pairs at 3.44 Å and in all at 3.49 Å. The real crystal's pattern can be another.", "It isn't an altermagnet, since a translation takes one spin's atoms to the other's, which makes the two spins' bands the same at every k-point. None of the orders that were searched is one.", "The remaining notes are on the crystal's structure and ground state.", "The crystal comes out as a metal with its U, which suits insulators: a U favours moments, and an order of charges or orbitals that would open a gap can be missed."]}}